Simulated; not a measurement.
{"material": "amorphous Ge₃₀Se₄₂Te₂₈", "nominal_atomic_percent": {"Ge": 30.0, "Se": 42.0, "Te": 28.0}, "how_its_cells_were_made": "A learned potential (a NEP) cooled 6 melts of about 100 atoms (starting temperature 1200 K) at 0.7 K/ps, under 0.3 GPa, and another, PET-MAD, annealed them. VASP, in r²SCAN+rVV10 without spin, then relaxed each glass's atoms and volume at 0 K. The melts were cooled under a load, which was chosen to bring six trial glasses near their measured densities. So fast a quench leaves more disorder than a real glass has, and the composition may really crystallise or unmix.", "cells": 6, "density": {"method": "The volume that VASP's r²SCAN+rVV10 gave after the learned potential's quench.", "known_error": "It was about 4% under the measured density in 32 chalcogenide glasses and films.", "g_per_cm3": 4.71}, "thermal_conductivity": {"method": "Calculated by the harmonic theory of Allen and Feldman, in r²SCAN+rVV10 without spin, by our plane-wave PAW DFT code. That relaxed each cell's atoms again at its volume, to 0.003 eV/Å, and found its force constants by perturbation theory, at 300 eV and Γ. They were interpolated to 4×4×4 wavevectors, with the long-ranged forces of the Born charges. Those forces are left out in cells 4 and 5, where the filled and empty levels at that k-point, which may be a defect's, lie within 0.5 eV, and the levels there are smeared by 0.05 eV. A mode's diffusivity sums its couplings to the others by the heat flux, and we gave that sum's delta function a Gaussian's standard deviation of 0.35 meV, which is four spacings of the lower half of the modes. The modes have Bose–Einstein statistics, and the structure is frozen at every temperature. Anharmonicity, the long free paths of sound waves, any electrons' heat and a film's interfaces are left out.", "known_error": "It usually reads low, and it failed its check on changes. For about 35 chalcogenide glasses and films at room temperature, it gave a median of about 0.75 of the measured value, and 0.6 to 1.15 for eight in ten. Most bulk selenides read about 0.7, as did Ge₂Sb₂Te₅, the best-measured film, while one laboratory's films and two Te-rich glasses mostly read high. It followed the changes among bulk Ge–Ga–Se glasses, but among like tellurides it did worse than assuming none. Other temperatures are unchecked, and many such glasses soften or crystallise below 600 K.", "numerical_tests": "In tests on about ten chalcogenide cells, another k-point moved the value at 300 K by up to 4%, and the recommended 500 eV by about 1% at most. Leaving out the Born charges' forces lowered it by 2 to 6%. VASP's force constants, with our own sum, gave 7% more in one cell. Twice the atoms moved GeSe₂'s by −1 ± 3%.", "cautions": ["Some of these results are doubtful; see the notes after them."], "at_300_k_w_per_m_k": 0.131, "its_standard_error_over_the_cells": 0.002, "by_cell_at_300_k_w_per_m_k": {"1": 0.139, "2": 0.126, "3": 0.126, "4": 0.126, "5": 0.129, "6": 0.136}, "thermal_diffusivity_at_300_k_mm2_per_s": 0.106, "by_temperature_w_per_m_k": {"100 K": 0.12, "150 K": 0.126, "200 K": 0.128, "250 K": 0.13, "300 K": 0.131, "400 K": 0.131, "500 K": 0.132, "600 K": 0.132}, "notes_on_the_results": {"cautions": ["In cells 1, 2 and 6, some interpolated modes away from Γ are imaginary, and are left out."]}}, "minimum_thermal_conductivity": {"method": "Cahill and Pohl's formula, for comparison, with the speeds of sound from Voigt's averages of VASP's r²SCAN+rVV10 elastic constants. For those a learned potential proposed how the ions follow a strain.", "known_error": "It reads high. For about 35 chalcogenides, the value at 300 K was a median 1.3 times the measured one, and 1.1 to 2.1 for eight in ten. Such cells' Young's moduli average about 14% under the measured ones, so the speeds are probably a little low.", "longitudinal_and_transverse_speeds_km_per_s": [2.19, 1.2], "at_300_k_w_per_m_k": 0.25, "at_high_temperature_w_per_m_k": 0.25}, "thermodynamics": {"method": "Our harmonic sums over the same r²SCAN+rVV10 modes of our DFT code, at constant volume.", "known_error": "They weren't checked against measurements. They leave out anharmonicity, expansion, the glass transition and the configurational entropy.", "heat_capacity_j_per_g_k": {"100 K": 0.197, "150 K": 0.232, "200 K": 0.248, "250 K": 0.257, "300 K": 0.262, "400 K": 0.268, "500 K": 0.27, "600 K": 0.272}, "vibrational_entropy_at_300_k_j_per_k_and_mole_of_atoms": 43.0, "zero_point_energy_mev_per_atom": 25.1}, "vibrations": {"method": "Our sums over the same harmonic r²SCAN+rVV10 modes and Allen–Feldman diffusivities of our DFT code, with the cells pooled. A participation ratio is 1 where all atoms share a mode's energy equally.", "known_error": "They weren't checked against measurements. In four cells of various glasses, VASP's wavenumbers agreed within about 5 cm⁻¹ (root mean square). So small a cell describes the lowest band poorly, and overstates a localised mode's participation ratio.", "columns": ["per cent of the modes", "their mean diffusivity in mm²/s", "per cent of the conductivity at 300 K", "their mean participation ratio at Γ", "per cent of the infrared intensity at Γ, by the Born charges of cells 1, 2, 3 and 6"], "by_wavenumber_per_cm": {"0 to 20": [3.1, 0.45, 13.6, 0.37, 0.4], "20 to 40": [9.4, 0.267, 25.0, 0.43, 1.7], "40 to 60": [11.5, 0.191, 21.7, 0.42, 2.1], "60 to 80": [12.5, 0.14, 17.2, 0.44, 2.9], "80 to 100": [11.1, 0.098, 10.6, 0.4, 3.7], "100 to 120": [6.7, 0.056, 3.6, 0.31, 2.3], "120 to 140": [4.0, 0.026, 1.0, 0.18, 2.0], "140 to 160": [4.2, 0.017, 0.7, 0.12, 3.4], "160 to 180": [5.0, 0.014, 0.6, 0.11, 4.6], "180 to 200": [4.4, 0.012, 0.5, 0.1, 4.9], "200 to 220": [5.0, 0.015, 0.7, 0.09, 10.7], "220 to 240": [5.2, 0.02, 0.9, 0.1, 16.8], "240 to 260": [5.5, 0.033, 1.6, 0.14, 19.3], "260 to 280": [4.9, 0.028, 1.2, 0.13, 11.6], "280 to 300": [5.0, 0.018, 0.8, 0.12, 8.7], "300 to 320": [2.4, 0.012, 0.2, 0.07, 4.7]}}, "dielectric_response": {"method": "Perturbation theory in r²SCAN+rVV10 by our DFT code, on one shifted k-point, with the ions' part from the harmonic modes at Γ. One soft mode can dominate that part in a cell, so these are medians over cells 1, 2, 3 and 6.", "known_error": "These weren't checked against measurements, and defect levels in a quenched cell's gap can inflate them. In 99 chalcogenide cells the electronic constant was a median 6% above that of a method in VASP, and the static one 9%. In cells 1, 2, 3 and 6, the program warned that the k-points may be too few for this response.", "electronic_dielectric_constant": 9.42, "static_dielectric_constant": 16.0, "mean_born_charges_e": {"Ge": 2.31, "Se": -1.4, "Te": -0.38}}, "run_times": ["r²SCAN+rVV10 relaxation, perturbation theory with a field and Allen–Feldman sums in our DFT code, 4 runs (100 atoms): 1,128 to 2,981 s each on 16 vCPUs (AMD EPYC).", "r²SCAN+rVV10 relaxation, perturbation theory and Allen–Feldman sums in our DFT code, 2 runs (100 atoms): 1,100 to 1,126 s each on 16 vCPUs (AMD EPYC)."]}